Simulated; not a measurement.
{"formula": "CaCu2S2", "space_group": "I4_1/amd", "property": "electric field gradients and quadrupole couplings", "method": {"name": "r²SCAN", "program": "dft", "known_error": "In our tests on 74 crystals, 83 quadrupole couplings of various elements lay typically 10% from the measured ones, and within 25% four times in five, though small ones can be far off."}, "notes": ["The gradients are for atoms at rest. Vzz is the tensor's principal value of largest size. A coupling is the size of eQVzz/h, for the isotope's tabulated quadrupole moment Q (Stone, IAEA, INDC(NDS)-0833, 2021).", "The remaining notes are on the crystal's structure and ground state.", "r²SCAN puts Cu's and Ag's filled d levels too high, so such a compound's gap is typically 0.6 to 1.1 eV too narrow, and can close."], "caution": "The crystal's structure or ground state is in some doubt; see the notes after the results.", "structure": {"origin_choice": 2, "cell": {"a": 5.788, "c": 11.76}, "sites": [["Ca", "4a", 0, 0.75, 0.125], ["Cu", "8d", 0, 0, 0.5], ["S", "8e", 0, 0.25, 0.1151]], "relaxed_in": "r²SCAN", "starting_structure": "a calculated one from the Alexandria database"}, "values": {"sites": {"Ca": {"Vzz_1e21_V_per_m2": -0.113, "asymmetry": 0.0, "isotope": "43Ca", "quadrupole_coupling_size_MHz": 0.112, "highest_NQR_line_MHz": 0.024}, "Cu": {"Vzz_1e21_V_per_m2": -10.3, "asymmetry": 0.08, "Vzz_axis": "towards a neighbouring S", "isotope": "63Cu", "quadrupole_coupling_size_MHz": 54.9, "highest_NQR_line_MHz": 27.5}, "S": {"Vzz_1e21_V_per_m2": -3.36, "asymmetry": 0.41, "isotope": "33S", "quadrupole_coupling_size_MHz": 5.63, "highest_NQR_line_MHz": 2.89}}}, "ground_state": {"method": "r²SCAN", "program": "dft", "energy_above_hull_meV_per_atom": 69, "magnetic_order": "none"}, "notes_on_the_results": {"notes": ["Among the atoms of Cu, Vzz lies along 4 different directions.", "By Löwdin's projections, Cu's d orbitals hold 9.79 electrons, and dxy + dx²−y² − (dxz + dyz)/2 − dz² is +0.15, with z along the axis of Vzz. These counts move charge from anions to cations, so they compare only between sites with like neighbours, and to about 0.03 electron. A positive imbalance makes Vzz more positive, but uneven p orbitals, which aren't counted, often outweigh it.", "The remaining notes are on the crystal's structure and ground state.", "Another structure of this formula, a measured one (COD 4001658) in space group P-3m1, lies 52 meV per atom below the crystal."]}, "run_times": {"this_property": ["r²SCAN single point with electric field gradients (10 atoms, 200 k-points): 10 s on 4 vCPUs (AMD EPYC).", "r²SCAN single point (10 atoms, 200 k-points): 14 s on 4 vCPUs (AMD EPYC).", "Together these used 96 vCPU-seconds."]}}